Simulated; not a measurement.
{"formula": "InAl7N8", "space_group": "Cm", "property": "lattice thermal conductivity", "of": {"temperature_K": 600}, "method": {"name": "the phonons' Boltzmann equation with three-phonon, four-phonon and isotope scattering, and wave-like tunnelling between branches, on forces from r²SCAN", "program": "The DFT code, phono3py 4.13 and FourPhonon 1.3, with our own scripts for the force constants", "known_error": "In our test of r²SCAN near 300 K on 44 crystals that are bonded in three dimensions, it lay typically 13% above single crystals' measured values and 50% above polycrystals', and one in ten was off by a factor of 2."}, "notes": ["The conductivity is the ordered model's. Scattering by disorder is left out, so the disordered alloy's may be several times lower, above all where it mixes unlike masses.", "The conductivity is a mean over directions, for the perfect lattice as it is at 0 K, whether or not that survives to this temperature.", "The force constants were fitted to the forces in 142 randomly displaced supercells, with Born charges found by perturbation theory with r²SCAN.", "The strongest bonds set the cubic forces' share, which says little of a loosely held atom.", "The carriers' medians are weighted by the heat that each mode carries, and that of the free path needn't be the product of the other two. These medians follow whichever modes still carry the heat, so more scattering can raise them.", "Branches are counted from the lowest at each wavevector.", "The phonons' mesh has 490 wavevectors, and a listed mode's share of the heat is that of all its equivalent wavevectors together. The modes nearest Γ also stand for the longer waves that the mesh misses, so their shares, and those of the lowest frequencies, depend on the mesh.", "Tunnelling between branches is in the conductivity, and is left out of the shares of the heat and of the medians. Tunnelling isn't calculated again for any figure in grains, with one isotope or without four-phonon scattering.", "The grains' walls are taken to scatter every phonon.", "This cell is nearly made up of copies of a smaller one, whose branches it folds together, so tunnelling's share isn't settled. In our test, on structures that a learned potential relaxed and with its forces, practically pure MgO, Si and AlN in cells of 16 to 64 atoms got 11 to 25% less conductivity than in their own cells, and up to 22% of it counted as tunnelling, against under 1%.", "Wavevectors q are in the reciprocal axes of the conventional cell.", "The remaining notes are on the crystal's structure and ground state.", "The gap in r²SCAN is typically 20 to 30% too narrow, by our tests."], "values": {"conductivity_W_per_m_K": 36, "conductivity_by_axis_W_per_m_K": {"a": 33, "b": 37, "c": 35}, "principal_conductivities_W_per_m_K": [33, 37, 37], "isotopically_pure_conductivity_W_per_m_K": 36, "conductivity_in_100_nm_grains_W_per_m_K": 18, "lattice_thermal_diffusivity_mm2_per_s": 11, "isochoric_heat_capacity_MJ_per_m3_K": 3.3, "heat_carriers": {"median_free_path_nm": 120, "median_speed_km_per_s": 4.6, "median_lifetime_ps": 29, "percent_of_heat_capacity_that_carries_half_the_heat": 0.76}, "frequency_below_which_heat_is_carried_cm-1": {"50%": 103, "90%": 362}, "percent_of_heat_by_frequency_cm-1": {"0 to 50": 12, "50 to 100": 37, "100 to 150": 14, "150 to 200": 6, "200 to 250": 9, "250 to 300": 6, "300 to 350": 5, "350 to 400": 3, "400 to 450": 3, "over 450": 5}, "percent_of_heat_by_branch": {"1": 24, "2": 22, "3": 17, "4": 4, "5": 4, "6": 5, "7 to 48": 23}, "modes_that_carry_the_most_heat": [{"branch": 3, "at": "q = (0, 1/7, 0)", "equivalent_wavevectors": 2, "frequency_cm-1": 71, "speed_km_per_s": 8.7, "lifetime_ps": 72, "percent_of_heat": 2.8}, {"branch": 1, "at": "q = (1/5, 1/7, −1/7)", "equivalent_wavevectors": 4, "frequency_cm-1": 55, "speed_km_per_s": 5.1, "lifetime_ps": 110, "percent_of_heat": 2.3}, {"branch": 1, "at": "q = (1/5, 0, −1/7)", "equivalent_wavevectors": 2, "frequency_cm-1": 37, "speed_km_per_s": 5.2, "lifetime_ps": 190, "percent_of_heat": 2.3}, {"branch": 3, "at": "q = (0, 0, 1/7)", "equivalent_wavevectors": 2, "frequency_cm-1": 82, "speed_km_per_s": 8.7, "lifetime_ps": 54, "percent_of_heat": 2.2}, {"branch": 3, "at": "q = (1/5, 0, 0)", "equivalent_wavevectors": 2, "frequency_cm-1": 81, "speed_km_per_s": 8.5, "lifetime_ps": 54, "percent_of_heat": 2.1}, {"branch": 3, "at": "q = (1/5, 1/7, −1/7)", "equivalent_wavevectors": 4, "frequency_cm-1": 92, "speed_km_per_s": 7.9, "lifetime_ps": 40, "percent_of_heat": 2.1}, {"branch": 1, "at": "q = (0, 1/7, 0)", "equivalent_wavevectors": 2, "frequency_cm-1": 40, "speed_km_per_s": 5.2, "lifetime_ps": 140, "percent_of_heat": 1.9}, {"branch": 2, "at": "q = (0, 0, 1/7)", "equivalent_wavevectors": 2, "frequency_cm-1": 47, "speed_km_per_s": 5.0, "lifetime_ps": 130, "percent_of_heat": 1.8}], "heat_capacity_weighted_anharmonic_linewidth_percent_of_frequency": 0.64, "cubic_forces_at_classical_thermal_displacements_percent_of_harmonic": 17, "four_phonon_percent_of_heat_carrying_phonons_scattering": 5, "tunnelling_percent_of_conductivity": null}, "structure": {"cell": {"a": 10.17, "b": 6.314, "c": 7.463, "beta": 132.77}, "sites": [["In", "2a", 0, 0, 0], ["Al", "2a", 0.0872, 0, 0.6678], ["Al", "2a", 0.5007, 0, 0.0077], ["Al", "2a", 0.5767, 0, 0.6676], ["Al", "4b", 0.2497, 0.2528, 0.5039], ["Al", "4b", 0.3372, 0.2498, 0.1753], ["N", "2a", 0.2086, 0, 0.0022], ["N", "2a", 0.277, 0, 0.6696], ["N", "2a", 0.6919, 0, 0.0059], ["N", "2a", 0.7505, 0, 0.6437], ["N", "4b", 0.0273, 0.2674, 0.1858], ["N", "4b", 0.4389, 0.2528, 0.5055]], "relaxed_in": "r²SCAN", "starting_structure": "an ordered model of a disordered alloy, made by putting other elements into a structure from the Materials Project or the Crystallography Open Database and relaxing it with the learned potential PET-OMat"}, "ground_state": {"method": "r²SCAN", "program": "dft", "energy_above_hull_meV_per_atom": 46, "magnetic_order": "none"}, "notes_on_the_results": {"notes": ["The direction of the lowest principal value lies 5° from a.", "The conductivity would be 5% higher without four-phonon scattering, and 2% lower in the relaxation-time approximation.", "Our own correction for the longest sound waves, which phono3py's mesh samples poorly, gives 15% of the conductivity.", "A separate calculation of its harmonic spectrum, by frozen waves, found no imaginary mode at its own wavevectors."]}, "run_times": {"this_property": ["Drawing of randomly displaced supercells: 3 s on 4 vCPUs (Intel Xeon).", "r²SCAN single point, 92 runs: from 4 s (80 atoms, 4 k-points) to 11 s (80 atoms, 2×2×2 k-mesh) on 16 vCPUs (AMD EPYC), summing to 11 min.", "r²SCAN single point, 54 runs: from 6 s (48 atoms, 4 k-points) to 15 s (64 atoms, 4 k-points) on 4 vCPUs (AMD EPYC), summing to 10 min.", "r²SCAN DFPT permittivity and Born charges with their ground state (16 atoms, 63 k-points, 63-point k-mesh for the density and further k-points of its own for the field's response): 12 s on 16 vCPUs (AMD EPYC).", "phono3py and FourPhonon, phonon Boltzmann transport with three-phonon scattering and randomly sampled four-phonon processes, after a fit of force constants to given forces (16 atoms, 490 three-phonon q-points): 10 min on 16 vCPUs (AMD EPYC).", "Together these used 6.5 vCPU-hours."]}}